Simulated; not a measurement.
{"formula": "CsBi3S5", "space_group": "Pnma", "property": "refractive index and optical absorption", "method": {"name": "r²SCAN+rVV10 by independent particles, moved to HSE06's gap, without excitons, local fields, phonons or spin–orbit coupling", "program": "dft", "known_error": "In our tests on 54 crystals with direct gaps over 1.2 eV, it missed the refractive index measured below the gap by 3% on average, while Abbe numbers were about a quarter too high, and absorption near the edge was often only half the measured."}, "notes": ["If p, d or f levels of Bi form a band edge, spin–orbit coupling mixes them, which can brighten a weak or forbidden transition, though not one that parity forbids, and can shrink the spread between polarisations.", "The onsets share the error of HSE06's gap. In our tests on 56 compounds of Tl, Pb or Bi, HSE06 without spin–orbit coupling missed the measured gap by 0.5 eV on average, and was usually too wide.", "The remaining notes are on the crystal's structure and ground state.", "Without spin–orbit coupling, the gap in r²SCAN+rVV10 of a compound of Pb, Bi or Po can be far wider than the real one, as it is in PbTe and Bi₂Te₃.", "With spin–orbit coupling a gap in r²SCAN+rVV10 is usually too narrow, so it needn't be nearer the real one than the gap without."], "caution": "Some of these results are doubtful; see the notes after them.", "values": {"refractive_index_at_long_wavelengths": 3.03, "electronic_permittivity": 9.19, "refractive_index_at_589_nm": 3.57, "refractive_index_at_589_nm_by_polarisation": {"along a": 3.52, "along b": 3.63, "along c": 3.54}, "birefringence_at_long_wavelengths": 0.136, "birefringence_at_589_nm": 0.108, "abbe_number": null, "onset_of_direct_absorption_at_1_per_μm_eV": 2.2, "onset_above_band_gap_eV": 0.21, "onset_of_direct_absorption_at_10_per_μm_eV": 2.58, "direct_absorption_at_589_nm_per_μm": 0.25, "efficiency_of_an_ideal_solar_cell_0.5_μm_thick_by_direct_absorption_percent": 16.6}, "structure": {"cell": {"a": 12.115, "b": 4.069, "c": 21.077}, "sites": [["Cs", "4c", 0.0036, 0.25, 0.1093], ["Bi", "4c", 0.1291, 0.25, 0.6462], ["Bi", "4c", 0.1463, 0.25, 0.307], ["Bi", "4c", 0.3326, 0.25, 0.9742], ["S", "4c", 0.0114, 0.25, 0.418], ["S", "4c", 0.225, 0.25, 0.8664], ["S", "4c", 0.2487, 0.25, 0.1909], ["S", "4c", 0.2857, 0.25, 0.5266], ["S", "4c", 0.4884, 0.25, 0.7573]], "relaxed_in": "r²SCAN+rVV10", "starting_structure": "a measured one from the Crystallography Open Database"}, "ground_state": {"method": "r²SCAN+rVV10", "program": "dft", "energy_above_hull_meV_per_atom": 0, "magnetic_order": "none"}, "notes_on_the_results": {"notes": ["Every transition is moved up by 0.33 eV, which makes the least direct gap 2.05 eV, as in HSE06. The band gap in HSE06 is 1.99 eV, and without phonons nothing is absorbed between the two.", "The transition across r²SCAN+rVV10's least direct gap, at Γ, is weak: its Kane energy 2|p|²/m is 0.18 eV, as a mean over polarisations (0.00 along a, 0.00 along b and 0.53 along c). The first transition at that point whose mean Kane energy is 1 eV or more lies 0.81 eV higher.", "Some polarisation reaches 1 per μm at 2.17 eV, and at 2.52 eV all of them do, a spread of 0.35 eV. By axis, it is first reached at 2.17 eV along a, 2.52 eV along b and 2.17 eV along c.", "Up to 9 eV, the mean ε₂, smoothed by 0.1 eV, has a peak of 21 at 3.8 eV.", "Light of 589 nm lies above the direct gap, so the index there is the real part of a complex one, which we haven't tested and which can change fast with the wavelength. The mean index rises by 0.7468 from 656 to 486 nm, for an Abbe number of 3.4, which doesn't count, since the crystal absorbs at or near those wavelengths.", "Sunlight (AM1.5G) offers 14.8 mA/cm² above the band gap of 1.99 eV, of which a film 500 nm thick on a mirror, with no reflection at its front, absorbs 10.7 by direct transitions. With only the radiative loss of a perfect absorber with that gap, a film's efficiency would be 16.6%.", "Spin–orbit coupling, which is left out, narrows the least direct gap by 0.40 eV, and may move the onsets by as much. The absorption at 589 nm could then be much stronger. A solar cell's efficiency could be far from this one.", "The remaining notes are on the crystal's structure and ground state.", "The ground state's band edges weren't searched for again with spin–orbit coupling, so its gap with that may be too wide."]}, "run_times": {"this_property": ["HSE06 single point with band energies (36 atoms, 6 k-points, bands at 9 k-points): 61 s on 32 vCPUs (Intel Xeon).", "r²SCAN+rVV10 single point with independent-particle optics (36 atoms, 20 k-points, 10-point k-mesh for the optics, 351 bands, k·p interpolation between the k-points): 39 s on 16 vCPUs (AMD EPYC).", "r²SCAN+rVV10 single point with independent-particle optics (36 atoms, 20 k-points, 1 k-point for the optics, 66 empty bands): 51 s on 16 vCPUs (Intel Xeon).", "Together these used 57 vCPU-minutes."]}}